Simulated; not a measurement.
{"formula": "Y2Ni16Zn", "space_group": "R3m", "property": "Bader charges", "method": {"name": "r²SCAN, with Bader's analysis of the density", "program": "our DFT code", "known_error": "In our tests on over 100 crystals, our DFT code's and VASP's mean charges of an element differed by 0.01 e in the median, and by about 0.3 e at most, in perchlorates, where our DFT code's match a calculation with all the electrons."}, "notes": ["Sites are numbered by element in the order of the structure's list, and are given only where an element's atoms differ by 0.05 e or more.", "A Bader charge is not an oxidation state: in a salt it's usually smaller, and in an alloy it also counts how the atoms share the space.", "Our own script averages the atoms' charges, and gives any maximum of the density on a bond between two like atoms of a non-metal or metalloid to those atoms.", "Electrons between the atoms, as in an electride, count as an atom's unless the density has a maximum there.", "The remaining notes are on the crystal's structure and ground state.", "r²SCAN can give a metal moments that are too large, or that the real one lacks, and can choose the wrong order."], "structure": {"cell": {"a": 8.237, "c": 11.984}, "sites": [["Y", "3a", 0, 0, 0], ["Y", "3a", 0, 0, 0.3138], ["Ni", "3a", 0, 0, 0.5537], ["Ni", "9b", 0.1657, 0.8343, 0.488], ["Ni", "9b", 0.1671, 0.8329, 0.1431], ["Ni", "9b", 0.166, 0.834, 0.8332], ["Ni", "18c", -0.0001, 0.2948, 0.6543], ["Zn", "3a", 0, 0, 0.7499]], "relaxed_in": "r²SCAN", "starting_structure": "a calculated one from the Alexandria database"}, "values": {"mean_charges_e": {"Y": 1.76, "Ni": -0.24, "Zn": 0.3}, "charges_of_unlike_sites_e": {"Ni1": -0.09, "Ni2": -0.23, "Ni3": -0.29, "Ni4": -0.3, "Ni5": -0.21}, "mean_basin_volumes_Å3": {"Y": 13.9, "Ni": 12.2, "Zn": 11.3}}, "ground_state": {"method": "r²SCAN", "program": "our DFT code", "energy_above_hull_meV_per_atom": 17, "magnetic_order": "ferromagnetic"}, "run_times": {"this_property": ["Our DFT code, r²SCAN single point with Bader charges (19 atoms, 500 k-points, spin-polarised): 1.9 min on 16 vCPUs (AMD EPYC)."]}}